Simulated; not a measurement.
{"formula": "Ti5Ta4Nb", "space_group": "C2/m", "property": "magnetic moments under pressure", "method": {"name": "r²SCAN, from cells of slightly less and more volume with the shape and atoms relaxed, at 0 K", "program": "dft", "known_error": "In our tests of r²SCAN on three strongly magnetic metals, the net moment's fall with pressure was within 12% of the measured one in two of them, but three times too small in YFe₂, and in 29 crystals whose d ln m/d ln V was 1 or more, another meta-GGA found no magnetic order in half, and typically differed by a factor of two in the rest."}, "notes": ["The values leave out spin–orbit coupling.", "The remaining notes are on the crystal's structure and ground state.", "r²SCAN can give a metal moments that are too large, or that the real one lacks, and can choose the wrong order."], "caution": "The crystal's structure or ground state is in some doubt; see the notes after the results.", "structure": {"cell": {"a": 16.562, "b": 3.3, "c": 6.588, "beta": 100.65}, "sites": [["Ti", "2a", 0, 0, 0], ["Ti", "4i", 0.196, 0, 0.084], ["Ti", "4i", 0.3973, 0, 0.6937], ["Ta", "4i", 0.2031, 0, 0.6077], ["Ta", "4i", 0.4027, 0, 0.2155], ["Nb", "2c", 0, 0, 0.5]], "relaxed_in": "r²SCAN", "starting_structure": "a calculated one from the Alexandria database"}, "values": {"log_moment_slope_with_log_volume": 4.62, "hydrostatic_bulk_modulus_GPa": 140}, "ground_state": {"method": "r²SCAN", "program": "dft", "energy_above_hull_meV_per_atom": 74, "magnetic_order": "antiferromagnetic"}, "notes_on_the_results": {"notes": ["With 2% less and more volume (steps of 0.02 in ln V), and the shape and atoms relaxed, in the same magnetic order, the pressure changes by +2.90 and −2.70 GPa, which is a bulk modulus of 140 GPa. Each 1% of volume changes a by 0.28%, b by 0.33% and c by 0.38%, and the angles too.", "The integral of the spin density's size, which is 0.39 μB per atom, changes by −9.29% when squeezed and by +9.19% when stretched, so d ln m/d ln V is 4.62.", "The remaining notes are on the crystal's structure and ground state.", "In its magnetic order, a distortion strains the crystal by up to 0.3% and shifts atoms by up to 0.02 Å, which is averaged out in the structure that is given."]}, "run_times": {"this_property": ["r²SCAN relaxation in a fixed cell, 11 runs (20 atoms, 280 k-points, spin-polarised): from 1.7 min (3 steps) to 9.5 min (5 steps) on 16 vCPUs, summing to 59 min."]}}